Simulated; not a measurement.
{"formula": "CaReO4Cl", "space_group": "C2/m", "property": "effective masses", "method": {"name": "r²SCAN without spin–orbit coupling or phonons, as the bare bands' conductivity masses, averaged over each edge's carriers at 300 K", "program": "The DFT code and BoltzTraP2 26.3.1"}, "notes": ["A carrier's mass is the harmonic mean over directions.", "The distance to the next band is the least at one k-point, among the states within 0.1 eV of the edge.", "Spin–orbit coupling on its heavy atoms can change the masses markedly.", "Values are capped at 50 mₑ. A heavier mass is only rough, and the interpolation's noise can make it far too light.", "Coordinates of k are in the reciprocal axes of the conventional cell.", "The remaining notes are on the crystal's structure and ground state.", "The gap in r²SCAN is typically 20 to 30% too narrow, by our tests."], "caution": "Some of these results are doubtful; see the notes after them.", "structure": {"cell": {"a": 10.475, "b": 7.403, "c": 8.331, "beta": 115.51}, "sites": [["Ca", "4i", 0.1986, 0, 0.1752], ["Re", "4i", 0.388, 0, 0.7177], ["O", "4i", 0.3252, 0, 0.489], ["O", "4i", 0.4291, 0, 0.185], ["O", "8j", 0.1717, 0.3108, 0.2152], ["Cl", "4i", 0.0585, 0, 0.8206]], "relaxed_in": "r²SCAN", "starting_structure": "a calculated one from the Alexandria database"}, "values": {"electron_mass_mₑ": 5.8, "electron_masses_by_direction_mₑ": {"along b": 3.9, "normal to the bc plane": 6.1, "along c": 10}, "electron_density_of_states_mass_mₑ": 5.8, "effective_density_of_conduction_states_at_300_K_per_cm3": 3.5e+20, "conduction_bottom_at": "zone-boundary point k = (0, 0, 0.5)", "distance_to_the_next_conduction_band_eV": 0.04, "hole_mass_mₑ": 4.6, "hole_masses_by_direction_mₑ": {"along b": 2.2, "along a": 4.8, "normal to the ab plane": "over 50"}, "hole_density_of_states_mass_mₑ": 6.2, "effective_density_of_valence_states_at_300_K_per_cm3": 3.9e+20, "valence_top_at": "Γ", "distance_to_the_next_valence_band_eV": 0.06}, "ground_state": {"method": "r²SCAN", "program": "dft", "energy_above_hull_meV_per_atom": 11, "magnetic_order": "none"}, "notes_on_the_results": {"notes": ["The valence band comes within 0.02 eV of its top at the zone-boundary point k = (0, 0, 0.5) too.", "Holes, whose edge lies at Γ: 2.24 mₑ along b, 4.82 along a and 500 normal to the ab plane, with a harmonic mean of 4.58. Their band comes within 0.02 eV of that edge at the zone-boundary point k = (0, 0, 0.5), where the gap counts as direct. Their density-of-states mass, with all bands and valleys, is 6.24 mₑ. At the edge's own wavevector, the next band lies 0.17 eV lower. Among the states within 0.1 eV of the edge, that vertical distance falls to about 0.06 eV."], "on_the_method": {"known_error": "We have no test on bands as narrow as its electrons' and holes', whose masses depend strongly on the functional, and whose real carriers often hop as small polarons."}}, "run_times": {"this_property": ["r²SCAN single point with band energies, 4 runs (14 atoms, 36 k-points): from 7 s (bands at 60 k-points) to 21 s (bands at 291 k-points) on 16 vCPUs (Intel Xeon), summing to 54 s.", "BoltzTraP2, band interpolation and Boltzmann transport (14 atoms, 7 bands, 319 irreducible k-points): 6 s on 4 vCPUs (Intel Xeon).", "Together these used 15 vCPU-minutes."]}}